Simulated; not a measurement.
{"material": "amorphous Hf₂Y₂O₇ on AlGaAs₂", "family": "amorphous insulators on silicon, germanium and other cubic channels", "design": {"channel": "AlGaAs2", "host": "Hf", "guest": "Y", "share": 0.5, "nitrogen": 0}, "what": "one periodic stack of amorphous Hf₂Y₂O₇ and AlGaAs₂(001), with two interfaces", "formula": "Al24Ga24Hf22Y22As40O89", "method": "A stack is periodic, with two abrupt interfaces on AlGaAs₂(001), and has no native oxide, interlayer, hydrogen or fixed charge. Both of the channel's faces end in Al and Ga. The insulator has just enough extra anions to take the electrons of the faces' cut bonds. The channel is an unstrained, ordered cell of eight atoms, and not a random alloy. The insulator was melted and quenched between the faces by the learned potential PET-MAD, with every mass set to 25 u, under restraints that keep the channel whole, its back bonds free of anions, the anions apart and the film unpolarised. Then r²SCAN relaxed it for up to about eight steps at one k-point, with the channel's inner planes held, and lined up the two sides by the potentials at their atoms. The insulator's edges are medians over 6 cells of the glass alone, which PET-MAD quenched and r²SCAN relaxed. They are from PBE0 with 1/ε∞ of exact exchange, in one snapshot of PET-MAD's zero-point and 300 K vibrations. The channel's edges are HSE06's at r²SCAN's lattice, with the valence edge raised as spin–orbit coupling raises r²SCAN's. The code is our DFT code, but for the channel's lattice and spin–orbit shift and the glass's ε∞, which are VASP's.", "check_against_measurements": {"summary": "This method failed its check, against internal photoemission from one group on 12 channels and photoemission from seven groups on silicon. Between channels, a change in the insulator's conduction edge over the channel's valence edge was 0.68 eV off (root mean square), where 0.5 was allowed and predicting no change gives 0.70. A change of insulator was 0.69 eV off for electrons, against 0.64, and 0.87 for holes, against 0.92. Without silica, both were about twice as far off as predicting no change. Against internal photoemission, the conduction edges of insulators other than silica lay 0.5 eV too low on silicon, on average, and 0.5 eV too high on germanium. Barriers for holes were 0.7 eV too high on average, and Al₂O₃'s and HfO₂'s on silicon 0.9 to 2.3 eV too high. Nine of the alloy channels weren't compared, SiGe among them. The channel's gap, which the barrier for electrons subtracts, is unchecked, as are the density, the permittivity and the bonds.", "properties": {}}, "caveats": ["The potential feels no long-range field, and it sets where the ions near the interface end up, and so the interface's dipole. Melting eight pairs again in r²SCAN moved their mean barriers by up to 0.7 eV, and the standard errors leave that out.", "A stack has a gap if r²SCAN gives it over 0.3 eV at its one k-point. The others are averaged in, and the mean is unsound if they are the majority.", "By our own rule, a cell is partly crystallised if its cations' strongest Bragg peak is over half a perfect crystal's. Glassy ones have 0.15 to 0.4 of it, and some lie between.", "The hybrid's gaps of these glasses can miss those of real films by about 2 eV either way. Silica's is 9.9 eV against a measured 8.9 (Afanas'ev and Stesmans, 2000)."], "this_stack": {"electron_barrier_ev": 1.456, "hole_barrier_ev": 2.993, "r2scan_gap_at_one_k_point_ev": 2.022}, "mean_of_all_stacks": {"electron_barrier_ev": 1.375, "hole_barrier_ev": 3.074, "percent_with_a_gap": 100.0}, "partly_crystallised": false, "strongest_bragg_peak_of_the_cations": 0.213, "mean_atom_of_the_channel_faces": {"bonds_to_insulator_anions": 2.062, "bonds_to_insulator_cations": 0.0, "bonds_along_the_face": 0.0, "share_with_under_four_bonds": 0.062}, "largest_force_left_ev_angstrom": 0.048, "quench_ps": 13.8, "structure_from_learned_potential": {"lattice_angstrom": [[11.347, 0.0, 0.0], [0.0, 11.347, 0.0], [0.0, 0.0, 30.292]], "sites_fractional": [["Al", 0.0133, 0.039, 0.4802], ["Ga", 0.2268, 0.2383, 0.4691], ["Al", 0.989, 0.4563, 0.4776], ["Ga", 0.2771, 0.7572, 0.4638], ["Al", 0.4643, 0.9812, 0.4779], ["Ga", 0.7737, 0.2626, 0.4581], ["Al", 0.5499, 0.5003, 0.4665], ["Ga", 0.7505, 0.7328, 0.4722], ["As", 0.1221, 0.3752, 0.4208], ["As", 0.3701, 0.1198, 0.4251], ["As", 0.123, 0.8806, 0.4294], ["As", 0.3918, 0.6128, 0.4227], ["As", 0.6324, 0.3686, 0.4147], ["As", 0.8876, 0.119, 0.4188], ["As", 0.6271, 0.8807, 0.4305], ["As", 0.893, 0.6189, 0.4286], ["Al", 0.0023, 0.252, 0.3731], ["Ga", 0.246, 0.9975, 0.3767], ["Al", 0.0054, 0.7526, 0.3785], ["Ga", 0.2511, 0.5001, 0.3756], ["Al", 0.4932, 0.2418, 0.3748], ["Ga", 0.7497, 0.9983, 0.3763], ["Al", 0.5065, 0.7524, 0.3769], ["Ga", 0.7601, 0.5084, 0.3748], ["As", 0.1246, 0.125, 0.3278], ["As", 0.3754, 0.375, 0.3278], ["As", 0.1246, 0.625, 0.3278], ["As", 0.3754, 0.875, 0.3278], ["As", 0.6246, 0.125, 0.3278], ["As", 0.8754, 0.375, 0.3278], ["As", 0.6246, 0.625, 0.3278], ["As", 0.8754, 0.875, 0.3278], ["Al", 0.0, 0.0, 0.2809], ["Ga", 0.25, 0.25, 0.2809], ["Al", 0.0, 0.5, 0.2809], ["Ga", 0.25, 0.75, 0.2809], ["Al", 0.5, 0.0, 0.2809], ["Ga", 0.75, 0.25, 0.2809], ["Al", 0.5, 0.5, 0.2809], ["Ga", 0.75, 0.75, 0.2809], ["As", 0.1246, 0.375, 0.2341], ["As", 0.3754, 0.125, 0.2341], ["As", 0.1246, 0.875, 0.2341], ["As", 0.3754, 0.625, 0.2341], ["As", 0.6246, 0.375, 0.2341], ["As", 0.8754, 0.125, 0.2341], ["As", 0.6246, 0.875, 0.2341], ["As", 0.8754, 0.625, 0.2341], ["Al", 0.0, 0.25, 0.1873], ["Ga", 0.25, 0.0, 0.1873], ["Al", 0.0, 0.75, 0.1873], ["Ga", 0.25, 0.5, 0.1873], ["Al", 0.5, 0.25, 0.1873], ["Ga", 0.75, 0.0, 0.1873], ["Al", 0.5, 0.75, 0.1873], ["Ga", 0.75, 0.5, 0.1873], ["As", 0.1246, 0.125, 0.1405], ["As", 0.3754, 0.375, 0.1405], ["As", 0.1246, 0.625, 0.1405], ["As", 0.3754, 0.875, 0.1405], ["As", 0.6246, 0.125, 0.1405], ["As", 0.8754, 0.375, 0.1405], ["As", 0.6246, 0.625, 0.1405], ["As", 0.8754, 0.875, 0.1405], ["Al", 0.0003, 0.9999, 0.0943], ["Ga", 0.2493, 0.2486, 0.0924], ["Al", 0.0026, 0.4987, 0.0935], ["Ga", 0.2527, 0.7504, 0.0899], ["Al", 0.4923, 0.0067, 0.092], ["Ga", 0.7434, 0.256, 0.092], ["Al", 0.4992, 0.5018, 0.0908], ["Ga", 0.7476, 0.7536, 0.095], ["As", 0.1047, 0.357, 0.0456], ["As", 0.3856, 0.1453, 0.0428], ["As", 0.1242, 0.8861, 0.043], ["As", 0.3797, 0.6305, 0.0395], ["As", 0.6197, 0.376, 0.0418], ["As", 0.8673, 0.1175, 0.0489], ["As", 0.6123, 0.8656, 0.0477], ["As", 0.8899, 0.6444, 0.0489], ["Al", 0.9907, 0.2023, 0.9914], ["Ga", 0.2403, 0.033, 0.0011], ["Al", 0.9677, 0.8005, 0.9971], ["Ga", 0.2493, 0.476, 0.009], ["Al", 0.4741, 0.2937, 0.9759], ["Ga", 0.7418, 0.9872, 0.0045], ["Al", 0.5451, 0.7306, 0.988], ["Ga", 0.7506, 0.5257, 0.01], ["O", 0.0413, 0.4935, 0.8773], ["O", 0.8697, 0.6466, 0.8962], ["Hf", 0.4813, 0.0072, 0.9256], ["O", 0.9835, 0.0414, 0.7998], ["Hf", 0.7909, 0.7953, 0.6063], ["Hf", 0.7295, 0.1969, 0.9193], ["O", 0.4935, 0.5735, 0.9038], ["O", 0.2881, 0.7017, 0.8805], ["O", 0.38, 0.3591, 0.5926], ["O", 0.7563, 0.9085, 0.7887], ["Y", 0.1048, 0.6562, 0.5655], ["Y", 0.468, 0.2748, 0.8704], ["O", 0.6404, 0.0293, 0.6909], ["Hf", 0.9897, 0.5579, 0.9365], ["Y", 0.1303, 0.8181, 0.8927], ["O", 0.8077, 0.0785, 0.8776], ["Hf", 0.2122, 0.2207, 0.7142], ["Y", 0.3063, 0.516, 0.9122], ["O", 0.8207, 0.4936, 0.6908], ["Hf", 0.4643, 0.109, 0.7171], ["O", 0.1128, 0.1371, 0.5958], ["Y", 0.0055, 0.8219, 0.6803], ["Y", 0.5085, 0.2457, 0.5506], ["O", 0.2899, 0.4886, 0.8011], ["Y", 0.1414, 0.3726, 0.8217], ["Y", 0.7994, 0.8253, 0.9044], ["O", 0.3372, 0.1471, 0.6664], ["O", 0.9002, 0.99, 0.5129], ["O", 0.6458, 0.5213, 0.7632], ["Hf", 0.5523, 0.9422, 0.6357], ["Hf", 0.9563, 0.1175, 0.6278], ["O", 0.3821, 0.2718, 0.7382], ["O", 0.0424, 0.6107, 0.6882], ["O", 0.2854, 0.3522, 0.8802], ["O", 0.2833, 0.6932, 0.7217], ["O", 0.523, 0.0687, 0.5187], ["O", 0.7123, 0.6316, 0.6168], ["Y", 0.4492, 0.4533, 0.7643], ["Hf", 0.932, 0.5826, 0.8339], ["O", 0.4402, 0.9208, 0.8671], ["O", 0.8001, 0.4834, 0.5626], ["O", 0.5191, 0.0528, 0.7794], ["Hf", 0.9508, 0.8622, 0.792], ["O", 0.0845, 0.8191, 0.7509], ["Y", 0.241, 0.0057, 0.6182], ["O", 0.062, 0.551, 0.7824], ["O", 0.4087, 0.9079, 0.6006], ["O", 0.8794, 0.4523, 0.7865], ["O", 0.3136, 0.9828, 0.9484], ["O", 0.5792, 0.1149, 0.8783], ["O", 0.6258, 0.7505, 0.7419], ["O", 0.4852, 0.6647, 0.8152], ["O", 0.6546, 0.6269, 0.9736], ["O", 0.7, 0.2209, 0.5132], ["O", 0.6499, 0.6058, 0.4842], ["Y", 0.7255, 0.0281, 0.5323], ["Y", 0.6818, 0.5052, 0.9115], ["Hf", 0.6572, 0.5918, 0.553], ["O", 0.9363, 0.8901, 0.8635], ["Y", 0.2222, 0.1692, 0.9097], ["O", 0.1305, 0.005, 0.8868], ["Y", 0.4209, 0.3425, 0.6611], ["O", 0.9002, 0.9496, 0.7259], ["Hf", 0.7334, 0.8807, 0.7201], ["O", 0.2956, 0.0562, 0.7486], ["O", 0.7371, 0.3254, 0.871], ["O", 0.5171, 0.8223, 0.9415], ["O", 0.6556, 0.319, 0.5995], ["O", 0.1043, 0.4942, 0.6102], ["O", 0.8437, 0.1844, 0.6754], ["Hf", 0.47, 0.7368, 0.8761], ["O", 0.381, 0.8606, 0.4978], ["O", 0.5703, 0.2472, 0.6914], ["Y", 0.9121, 0.5132, 0.627], ["O", 0.0693, 0.4883, 0.5247], ["O", 0.8444, 0.4784, 0.9595], ["O", 0.8395, 0.7302, 0.7033], ["O", 0.8572, 0.6955, 0.7877], ["O", 0.8006, 0.1372, 0.5893], ["Hf", 0.9835, 0.078, 0.8628], ["O", 0.1809, 0.8965, 0.6705], ["Y", 0.1319, 0.3246, 0.5705], ["O", 0.0579, 0.7287, 0.8345], ["Y", 0.2175, 0.6686, 0.7933], ["O", 0.7758, 0.2157, 0.7827], ["O", 0.9495, 0.7046, 0.608], ["O", 0.7357, 0.5436, 0.8419], ["Y", 0.9362, 0.1532, 0.7407], ["O", 0.2982, 0.855, 0.7927], ["O", 0.1563, 0.5293, 0.9594], ["Hf", 0.7237, 0.3804, 0.8059], ["O", 0.0992, 0.2604, 0.7628], ["O", 0.1918, 0.8481, 0.5737], ["O", 0.4751, 0.5094, 0.6909], ["O", 0.0281, 0.7366, 0.9487], ["O", 0.3333, 0.1407, 0.8489], ["O", 0.1113, 0.1481, 0.4961], ["Y", 0.2228, 0.5649, 0.667], ["O", 0.6694, 0.9127, 0.5847], ["Hf", 0.657, 0.678, 0.8016], ["Y", 0.6484, 0.6069, 0.6904], ["O", 0.3643, 0.4041, 0.972], ["O", 0.2323, 0.3755, 0.6818], ["O", 0.5935, 0.327, 0.9366], ["O", 0.4902, 0.6527, 0.5595], ["O", 0.8484, 0.8822, 0.9742], ["O", 0.9069, 0.9392, 0.6303], ["O", 0.4182, 0.1821, 0.938], ["O", 0.532, 0.4385, 0.5204], ["O", 0.6516, 0.7673, 0.8633], ["Hf", 0.35, 0.7802, 0.5612], ["O", 0.5517, 0.1102, 0.6125], ["O", 0.6663, 0.8159, 0.6592], ["O", 0.8819, 0.3499, 0.4934], ["O", 0.8828, 0.2139, 0.9504], ["O", 0.2878, 0.3205, 0.5172], ["O", 0.2838, 0.6378, 0.6006], ["Hf", 0.9221, 0.5788, 0.7347], ["O", 0.4299, 0.9329, 0.6922], ["O", 0.2549, 0.6668, 0.5155], ["O", 0.0704, 0.1359, 0.6841], ["O", 0.1235, 0.1378, 0.9743], ["O", 0.0687, 0.2289, 0.8668], ["O", 0.7605, 0.7367, 0.5383], ["Hf", 0.2803, 0.8696, 0.7236], ["Y", 0.6887, 0.072, 0.8174], ["Hf", 0.8054, 0.3104, 0.5578], ["O", 0.6513, 0.0533, 0.9571], ["Hf", 0.6838, 0.1909, 0.6466], ["O", 0.9471, 0.3095, 0.5983], ["Y", 0.3578, 0.5033, 0.5459], ["Hf", 0.3718, 0.0073, 0.8115], ["O", 0.5468, 0.3434, 0.811]]}, "structure_after_r2scan": {"lattice_angstrom": [[11.347, 0.0, 0.0], [0.0, 11.347, 0.0], [0.0, 0.0, 30.292]], "sites_fractional": [["Al", 0.0176, 0.032, 0.4801], ["Ga", 0.2418, 0.2201, 0.4671], ["Al", 0.0148, 0.438, 0.4834], ["Ga", 0.2733, 0.759, 0.4628], ["Al", 0.4686, 0.9731, 0.4749], ["Ga", 0.7808, 0.268, 0.4595], ["Al", 0.5462, 0.5019, 0.4655], ["Ga", 0.749, 0.732, 0.4731], ["As", 0.1315, 0.3655, 0.4218], ["As", 0.3768, 0.1081, 0.4209], ["As", 0.1214, 0.8782, 0.4277], ["As", 0.3876, 0.6122, 0.4226], ["As", 0.6357, 0.3688, 0.4156], ["As", 0.888, 0.1194, 0.4204], ["As", 0.6306, 0.8758, 0.4289], ["As", 0.8983, 0.6142, 0.4328], ["Al", 0.0022, 0.2512, 0.3737], ["Ga", 0.2443, 0.9945, 0.3751], ["Al", 0.0023, 0.7484, 0.3791], ["Ga", 0.2499, 0.4983, 0.3753], ["Al", 0.4957, 0.242, 0.3747], ["Ga", 0.7503, 0.9997, 0.3763], ["Al", 0.5065, 0.7512, 0.3768], ["Ga", 0.7624, 0.5093, 0.376], ["As", 0.1246, 0.125, 0.3278], ["As", 0.3754, 0.375, 0.3278], ["As", 0.1246, 0.625, 0.3278], ["As", 0.3754, 0.875, 0.3278], ["As", 0.6246, 0.125, 0.3278], ["As", 0.8754, 0.375, 0.3278], ["As", 0.6246, 0.625, 0.3278], ["As", 0.8754, 0.875, 0.3278], ["Al", 0.0, 0.0, 0.2809], ["Ga", 0.25, 0.25, 0.2809], ["Al", 0.0, 0.5, 0.2809], ["Ga", 0.25, 0.75, 0.2809], ["Al", 0.5, 0.0, 0.2809], ["Ga", 0.75, 0.25, 0.2809], ["Al", 0.5, 0.5, 0.2809], ["Ga", 0.75, 0.75, 0.2809], ["As", 0.1246, 0.375, 0.2341], ["As", 0.3754, 0.125, 0.2341], ["As", 0.1246, 0.875, 0.2341], ["As", 0.3754, 0.625, 0.2341], ["As", 0.6246, 0.375, 0.2341], ["As", 0.8754, 0.125, 0.2341], ["As", 0.6246, 0.875, 0.2341], ["As", 0.8754, 0.625, 0.2341], ["Al", 0.0, 0.25, 0.1873], ["Ga", 0.25, 0.0, 0.1873], ["Al", 0.0, 0.75, 0.1873], ["Ga", 0.25, 0.5, 0.1873], ["Al", 0.5, 0.25, 0.1873], ["Ga", 0.75, 0.0, 0.1873], ["Al", 0.5, 0.75, 0.1873], ["Ga", 0.75, 0.5, 0.1873], ["As", 0.1246, 0.125, 0.1405], ["As", 0.3754, 0.375, 0.1405], ["As", 0.1246, 0.625, 0.1405], ["As", 0.3754, 0.875, 0.1405], ["As", 0.6246, 0.125, 0.1405], ["As", 0.8754, 0.375, 0.1405], ["As", 0.6246, 0.625, 0.1405], ["As", 0.8754, 0.875, 0.1405], ["Al", 0.9964, 0.0032, 0.0936], ["Ga", 0.246, 0.2513, 0.0925], ["Al", 0.9988, 0.5018, 0.093], ["Ga", 0.2486, 0.7539, 0.0901], ["Al", 0.4897, 0.0091, 0.0915], ["Ga", 0.7399, 0.2593, 0.0923], ["Al", 0.4958, 0.5044, 0.0904], ["Ga", 0.7447, 0.7562, 0.0947], ["As", 0.0973, 0.3567, 0.0455], ["As", 0.3803, 0.1476, 0.0415], ["As", 0.119, 0.8884, 0.0421], ["As", 0.3724, 0.6333, 0.0393], ["As", 0.614, 0.3774, 0.0411], ["As", 0.8604, 0.1209, 0.0484], ["As", 0.6066, 0.8672, 0.0473], ["As", 0.8846, 0.6467, 0.0475], ["Al", 0.9802, 0.2063, 0.9904], ["Ga", 0.2306, 0.0379, 0.9996], ["Al", 0.9594, 0.8048, 0.9964], ["Ga", 0.238, 0.4798, 0.0091], ["Al", 0.46, 0.2977, 0.9759], ["Ga", 0.7333, 0.992, 0.004], ["Al", 0.5331, 0.7352, 0.9877], ["Ga", 0.7408, 0.53, 0.0091], ["O", 0.0271, 0.5054, 0.8761], ["O", 0.8521, 0.654, 0.8961], ["Hf", 0.4679, 0.0134, 0.9247], ["O", 0.9665, 0.0526, 0.7992], ["Hf", 0.7689, 0.8007, 0.6057], ["Hf", 0.7152, 0.2047, 0.9191], ["O", 0.4778, 0.581, 0.9033], ["O", 0.2713, 0.7092, 0.8801], ["O", 0.328, 0.3767, 0.5896], ["O", 0.7341, 0.9179, 0.7875], ["Y", 0.0911, 0.6736, 0.567], ["Y", 0.4547, 0.2845, 0.8705], ["O", 0.6182, 0.039, 0.688], ["Hf", 0.9756, 0.5642, 0.936], ["Y", 0.1143, 0.8274, 0.8915], ["O", 0.7911, 0.0948, 0.8749], ["Hf", 0.19, 0.2261, 0.7119], ["Y", 0.29, 0.5239, 0.9125], ["O", 0.7957, 0.5048, 0.6916], ["Hf", 0.4433, 0.1179, 0.7143], ["O", 0.0895, 0.1449, 0.5983], ["Y", 0.9844, 0.8306, 0.6805], ["Y", 0.5041, 0.2439, 0.5418], ["O", 0.2703, 0.4991, 0.797], ["Y", 0.1242, 0.3847, 0.8199], ["Y", 0.7817, 0.8321, 0.9051], ["O", 0.3165, 0.154, 0.6635], ["O", 0.9026, 0.986, 0.5131], ["O", 0.6227, 0.5316, 0.7618], ["Hf", 0.5339, 0.9541, 0.6326], ["Hf", 0.9345, 0.121, 0.63], ["O", 0.3568, 0.287, 0.7329], ["O", 0.0229, 0.6243, 0.6908], ["O", 0.2715, 0.3627, 0.8785], ["O", 0.2635, 0.7069, 0.7208], ["O", 0.5299, 0.0652, 0.5138], ["O", 0.693, 0.635, 0.6166], ["Y", 0.4289, 0.4586, 0.7615], ["Hf", 0.9142, 0.5934, 0.8333], ["O", 0.4255, 0.9293, 0.8656], ["O", 0.7904, 0.4948, 0.5601], ["O", 0.4996, 0.0642, 0.7771], ["Hf", 0.9304, 0.8745, 0.7916], ["O", 0.0659, 0.8345, 0.7504], ["Y", 0.2199, 0.0067, 0.6132], ["O", 0.0416, 0.5614, 0.7829], ["O", 0.3926, 0.9123, 0.5979], ["O", 0.8592, 0.4624, 0.7859], ["O", 0.3002, 0.988, 0.9463], ["O", 0.5638, 0.1226, 0.878], ["O", 0.604, 0.7608, 0.7411], ["O", 0.4658, 0.6771, 0.8149], ["O", 0.6436, 0.6327, 0.9733], ["O", 0.6985, 0.2292, 0.5129], ["O", 0.6401, 0.6122, 0.4835], ["Y", 0.7278, 0.034, 0.5307], ["Y", 0.6667, 0.5136, 0.9109], ["Hf", 0.637, 0.5926, 0.552], ["O", 0.9146, 0.9015, 0.863], ["Y", 0.208, 0.1777, 0.9082], ["O", 0.1123, 0.0146, 0.8861], ["Y", 0.3968, 0.3481, 0.6558], ["O", 0.8776, 0.9576, 0.7261], ["Hf", 0.711, 0.8905, 0.7185], ["O", 0.2752, 0.0691, 0.747], ["O", 0.7148, 0.3357, 0.87], ["O", 0.5043, 0.8287, 0.9414], ["O", 0.6444, 0.3322, 0.5985], ["O", 0.0741, 0.5235, 0.6138], ["O", 0.82, 0.1906, 0.6762], ["Hf", 0.4529, 0.7448, 0.8758], ["O", 0.3791, 0.8585, 0.4963], ["O", 0.5472, 0.2578, 0.6885], ["Y", 0.8842, 0.53, 0.6278], ["O", 0.1094, 0.4629, 0.5286], ["O", 0.8309, 0.4824, 0.9578], ["O", 0.8149, 0.74, 0.7016], ["O", 0.8373, 0.7066, 0.7872], ["O", 0.7895, 0.1471, 0.5887], ["Hf", 0.9667, 0.0894, 0.8622], ["O", 0.1597, 0.9047, 0.6678], ["Y", 0.1252, 0.3442, 0.5941], ["O", 0.0386, 0.7417, 0.8333], ["Y", 0.1981, 0.6803, 0.7917], ["O", 0.7559, 0.2266, 0.7822], ["O", 0.9302, 0.7202, 0.6082], ["O", 0.7155, 0.5536, 0.8407], ["Y", 0.9151, 0.1654, 0.7412], ["O", 0.2784, 0.8667, 0.7914], ["O", 0.1398, 0.5311, 0.9601], ["Hf", 0.7025, 0.3904, 0.8051], ["O", 0.0811, 0.2745, 0.7606], ["O", 0.1763, 0.8551, 0.5694], ["O", 0.4419, 0.5165, 0.6881], ["O", 0.0176, 0.742, 0.9474], ["O", 0.3195, 0.1494, 0.8481], ["O", 0.1286, 0.1294, 0.4935], ["Y", 0.2069, 0.5784, 0.6671], ["O", 0.6588, 0.9293, 0.5846], ["Hf", 0.6365, 0.6881, 0.8009], ["Y", 0.6229, 0.6179, 0.6895], ["O", 0.3513, 0.4092, 0.9712], ["O", 0.1986, 0.372, 0.6702], ["O", 0.5795, 0.3322, 0.9371], ["O", 0.4693, 0.6507, 0.5591], ["O", 0.8399, 0.8873, 0.974], ["O", 0.8839, 0.9472, 0.6318], ["O", 0.4033, 0.1882, 0.9372], ["O", 0.5276, 0.4465, 0.5204], ["O", 0.6352, 0.7754, 0.8628], ["Hf", 0.3396, 0.7777, 0.5602], ["O", 0.5318, 0.1242, 0.6091], ["O", 0.6397, 0.8225, 0.6576], ["O", 0.8937, 0.3465, 0.4975], ["O", 0.8721, 0.2171, 0.9489], ["O", 0.341, 0.3, 0.5058], ["O", 0.2607, 0.657, 0.6033], ["Hf", 0.8988, 0.5894, 0.7347], ["O", 0.4081, 0.9437, 0.6905], ["O", 0.2397, 0.6714, 0.5143], ["O", 0.0472, 0.1395, 0.686], ["O", 0.1141, 0.1434, 0.9735], ["O", 0.0542, 0.239, 0.8648], ["O", 0.7406, 0.7439, 0.5391], ["Hf", 0.2575, 0.8826, 0.722], ["Y", 0.6688, 0.0821, 0.8163], ["Hf", 0.8002, 0.3214, 0.5592], ["O", 0.6416, 0.0576, 0.956], ["Hf", 0.6638, 0.2028, 0.6447], ["O", 0.9279, 0.3279, 0.6055], ["Y", 0.3285, 0.4903, 0.5328], ["Hf", 0.3549, 0.0169, 0.8102], ["O", 0.5268, 0.3488, 0.8088]]}, "definitions": "The barrier for holes is the channel's valence edge less the insulator's, and that for electrons is the insulator's conduction edge less the channel's. By our own rule, the glass's valence edge passes over one filled level for every 20 anions, which in oxides usually puts it 0.2 to 0.7 eV under the highest, and with nitrogen can put it further. Its conduction edge passes over up to as many empty levels that are spread over fewer than ten atoms.", "run_times": ["r²SCAN and HSE06 on the channel's crystal in our DFT code (8 atoms): 41 s on 16 vCPUs (AMD EPYC).", "melt, quench and vibrations of the glass with PET-MAD, 6 runs (99 atoms): 831 to 927 s each on 4 vCPUs (Intel Xeon).", "r²SCAN relaxation of the glass in our DFT code, 6 runs (99 atoms): 112 to 301 s each on 16 vCPUs (AMD EPYC, Intel Xeon).", "levels of the glass in our DFT code, once with HSE06 and twice with dielectric-dependent PBE0, 6 runs (99 atoms): 342 to 863 s each on 16 vCPUs (AMD EPYC, Intel Xeon).", "melt and quench of the insulator on the channel with PET-MAD, 10 runs (221 atoms): 509 to 1,743 s each on 16 vCPUs (AMD EPYC, Intel Xeon).", "r²SCAN relaxation of the stack in our DFT code, 10 runs (221 atoms): 185 to 621 s each on 16 vCPUs (AMD EPYC, Intel Xeon)."]}